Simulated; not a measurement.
{"formula": "NH4AgWS4", "space_group": "I-4", "property": "effective masses", "method": {"name": "r²SCAN+rVV10 without spin–orbit coupling or phonons, as the bare bands' conductivity masses, averaged over each edge's carriers at 300 K", "program": "The DFT code and BoltzTraP2 26.3.1", "known_error": "In our tests against HSE06 with spin–orbit coupling, r²SCAN's mean masses were 8% off for the electrons of 12 semiconductors and 13% off for the holes of nine, which were mostly too light."}, "notes": ["A carrier's mass is the harmonic mean over directions.", "The distance to the next band is the least at one k-point, among the states within 0.1 eV of the edge.", "Spin–orbit coupling on its heavy atoms can change the masses markedly.", "Coordinates of k are in the reciprocal axes of the conventional cell.", "The remaining notes are on the crystal's structure and ground state.", "r²SCAN+rVV10 puts Cu's and Ag's filled d levels too high, so such a compound's gap is typically 0.6 to 1.1 eV too narrow, and can close."], "caution": "Some of these results are doubtful; see the notes after them.", "structure": {"cell": {"a": 7.914, "c": 5.829}, "sites": [["Ag", "2a", 0, 0, 0], ["W", "2b", 0, 0, 0.5], ["N", "2c", 0, 0.5, 0.25], ["H", "8g", 0.0442, 0.4024, 0.3496], ["S", "8g", 0.1219, 0.7992, 0.7062]], "relaxed_in": "r²SCAN+rVV10", "starting_structure": "a calculated one from the Materials Project"}, "values": {"electron_mass_mₑ": 1.9, "electron_masses_by_direction_mₑ": {"in the ab plane": 1.7, "along c": 2.5}, "electron_density_of_states_mass_mₑ": 1.9, "effective_density_of_conduction_states_at_300_K_per_cm3": 6.8e+19, "conduction_bottom_at": "zone-boundary point k = (1, 0, 0)", "distance_to_the_next_conduction_band_eV": 0.07, "hole_mass_mₑ": 2.0, "hole_masses_by_direction_mₑ": {"in the ab plane": 7.4, "along c": 0.83}, "hole_density_of_states_mass_mₑ": 8.6, "effective_density_of_valence_states_at_300_K_per_cm3": 6.3e+20, "valence_top_at": "near k = (0.47, 0.16, 0.51)", "distance_to_the_next_valence_band_eV": 0.0}, "ground_state": {"method": "r²SCAN+rVV10", "program": "dft", "energy_above_hull_meV_per_atom": 28, "magnetic_order": "none"}, "notes_on_the_results": {"notes": ["HSE06 puts the valence top at zone-boundary point k = (0.5, 0, 0.5), so the holes' masses may differ from these."]}, "run_times": {"this_property": ["r²SCAN+rVV10 single point with band energies, 2 runs (11 atoms, 45 k-points): 10 s (bands at 1 k-point) and 11 s (bands at 52 k-points) on 4 vCPUs (AMD EPYC).", "r²SCAN+rVV10 single point with band energies, 4 runs (11 atoms, 45 k-points): from 10 s (bands at 265 k-points) to 17 s (bands at 320 k-points) on 16 vCPUs (AMD EPYC), summing to 55 s.", "BoltzTraP2, band interpolation and Boltzmann transport (11 atoms, 4 bands, 552 irreducible k-points): 8 s on 4 vCPUs (AMD EPYC).", "Together these used 17 vCPU-minutes."]}}